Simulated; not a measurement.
{"step": "SiHCl3* → SiCl3* + H*", "covered_by": "F*, 8 in the cell, or 5.1 a nm²", "face": "IrSi(011)", "about": "Part of a network of reactions for the thermal atomic layer deposition of IrSi on itself. The slab was cut from the crystal at rev-vdW-DF2's lattice (a = 5.556, b = 3.295, c = 6.265 Å), and is 7.4 Å thick, with its lowest 50% of atoms held and Si outermost. In rev-vdW-DF2 it had the lowest surface energy, by only 1 to 3%, of 38 endings of 9 low-index faces that aren't polar, each in its smallest cell, at chemical potentials midway between those of the film's equilibria with its two neighbouring solids. In rev-vdW-DF2's tests of this slab with Cl, CO and an adatom, a finer k-mesh than the energies' moved an energy of adsorption by up to 0.03 eV (1.6%), and more held layers by 0.07 eV (4.1%), where the percentages are of those energies' mean size.", "method": "Plane-wave PAW DFT in our DFT code. rev-vdW-DF2 made the structures and vibrations, from starts that learned potentials proposed, and r²SCAN+rVV10, optB88-vdW and RPBE are single points on those structures. optB88-vdW is close kin to rev-vdW-DF2, so their agreement shows little. RPBE has no dispersion, so it binds large fragments too weakly, to the slab and to each other. A star marks what is adsorbed. Energies are electronic, with no zero-point energy unless they say so. PET-MAD ran with D3 dispersion. The slab is Ir48Si48, with its lowest 48 atoms held, in a cell of 1.57 nm² by 25 Å, with a dipole correction. Its k-mesh is 2×2 shifted for structures and 2×2 shifted for energies, which are extrapolated from a Gaussian smearing of 0.2 eV. Each energy had a search for lower electronic states. rev-vdW-DF2's also tested for a magnet, and the other methods have spin only where it found one. In a bond or a structure the slab's atoms are marked (s) and the layer's (l), and z is from the slab's highest atom under the layer alone. Atoms count as bonded within 1.22 times the sum of their covalent radii plus 0.1 Å, and hollows of different stacking aren't told apart. Wavenumbers are with the slab held still, so by the reduced mass the stretch of a bond to one of its atoms is too low, by up to about half where that atom is much the lighter. The layer is held still too, so the stretch of a heavy atom's bond to one of its light atoms can be several times too low. The layer's copies are spectators, and whatever the equation names is added to them. Every structure has that same count, which stay whole on the slab but are arranged anew, and its energy is taken against the layer alone, as its own search arranged it, which needn't be the lowest way. What is added can squeeze the spectators into the rest of a small cell, which can cost more than on a wide face at this coverage. Only a metal atom that is added, bare or in a complex, may bond to spectators, and not if one of its ligands is their like. Any other bond to one counts as another species, and so as another step. Whether such a layer would form, or last at a process's temperature, isn't tested here. Each reactant and product is at its lowest found, in a cell of its own with the whole layer. But SiHCl3* was sought by landing the free molecule, so a lower form may lie behind a barrier. A path may pass through such a form, and the values still count from the given one.", "the_layer_alone_in_rev-vdW-DF2": {"copies_by_their_bonds": {"F to 1 Si": 8}}, "search": "The learned potential PET-MAD began 18 scans and 40 guesses with the bonds half made, tried tops in 64 further arrangements of the spectators, and refined the lowest. DFT tried 1 of its lowest paths, and a lower one may exist. Moves between sites, of the spectators too, are taken to be faster than the step.", "known_errors": ["Against 15 barriers of small molecules on Ru, Rh, Ir and NiAl, derived from measurements (three are those of functionals that match molecular beams, one of them RPBE), the mean absolute error was 0.41 eV (46% of the mean size) in rev-vdW-DF2, 0.50 (55%) in r²SCAN+rVV10, 0.35 (39%) in optB88-vdW and 0.16 (18%) in RPBE. On average rev-vdW-DF2 put the 7 from the gas 0.56 eV (77%) too low, the 5 splittings on the surface 0.29 eV (31%) too low and the 3 recombinations 0.28 eV (22%) too high. In rev-vdW-DF2, 29 differences between them of over 0.2 eV (0.87 on average) were 58% off, and 86% had the right sign. So rev-vdW-DF2 missed our pass mark (0.2 eV and 25%, with differences under 50% off and 85% right in sign). RPBE met it. Trends between faces are barely tested. No measured case had a halogen, a precursor or a large ligand, or was on Mo or a silicide.", "That check is of clean faces. Among spectators only two values were checked, water's binding among O on Ru and CO's barrier to burning among O on Rh (with 0.44 of a layer, against the measured 0.5), and the mean absolute error was 0.18 eV (20% of the mean size) in rev-vdW-DF2, 0.33 (37%) in r²SCAN+rVV10, 0.18 (21%) in optB88-vdW and 0.27 (30%) in RPBE. These are too few for a pass.", "A lower arrangement may exist. A fragment that is no step's reactant has seldom had such a start.", "Of 161 random states and tops on covered faces, a search twice as long from another seed found one lower by over 0.1 eV for 29 (18%), by 1.12 eV at most, and only a higher one for 25. It found one for 1 of the 2 that had none.", "In 14 random cases with no spin in the narrower cells, VASP's r²SCAN+rVV10 gave the saddles' heights over their two ends within 0.008 eV of this program's on average (1.0% of their mean size), and 0.04 eV at worst."], "outcome": "The top is a saddle that was converged on DFT's forces, with a negative curvature along its mode. DFT relaxations from its two sides gave the structures before and after it. Those could stop at 0.05 eV/Å, so either may be a shelf and no true minimum.", "top_above_the_reactants_eV": {"covered": {"rev-vdW-DF2": 0.36, "r²SCAN+rVV10": 0.35, "optB88-vdW": 0.4, "RPBE": 0.56, "range": "0.21 eV, 50% of their mean size (0.05 eV without RPBE)"}, "clean": {"rev-vdW-DF2": 0.04, "r²SCAN+rVV10": 0.02, "optB88-vdW": 0.09, "RPBE": 0.15}}, "top_above_the_free_molecule_eV": {"covered": {"rev-vdW-DF2": -0.11, "r²SCAN+rVV10": -0.24, "optB88-vdW": -0.2, "RPBE": 1.0, "range": "1.24 eV, 320% of their mean size (0.13 eV without RPBE)", "signs": "differ, but only by RPBE's"}, "clean": {"rev-vdW-DF2": -0.43, "r²SCAN+rVV10": -0.52, "optB88-vdW": -0.46, "RPBE": 0.4}}, "rise_of_the_top_from_the_clean_face_eV": {"rev-vdW-DF2": 0.32, "r²SCAN+rVV10": 0.29, "optB88-vdW": 0.26, "RPBE": 0.6, "range": "0.34 eV, 93% of their mean size (0.06 eV without RPBE)", "signs": "agree"}, "rates": {"about": "By transition-state theory, at kT/h over the highest in free energy of the top and the two sides, with no tunnelling, diffusion or count of equivalent paths. Where two fragments meet, a constant is per site, and is to be multiplied by both coverages. The adsorbate's atoms vibrate harmonically on a rigid slab, with imaginary modes and those under 50 cm⁻¹ raised to that, which understates the entropy of what is loosely bound. They leave out the layer's own vibrations and the entropy of its arrangements. The products apart have no energy here, so no rise to them is counted.", "°C": [200, 300, 400], "forward": {"rev-vdW-DF2_zero_point_change_to_the_top_eV": -0.02, "rev-vdW-DF2_prefactor_over_the_top_at_300_°C_per_s": "1.0e+12", "log10_rate_constant_per_s": {"rev-vdW-DF2": [8.4, 9.1, 9.5], "r²SCAN+rVV10": [8.5, 9.1, 9.6], "optB88-vdW": [7.9, 8.7, 9.2], "RPBE": [6.2, 7.2, 8.0], "range": [2.3, 1.9, 1.6], "range_without_RPBE": [0.6, 0.4, 0.4]}}, "from_the_gas": {"about": "Of an ideal gas that is trapped at every collision, and then either leaves or takes this step, on 15 sites a nm². It assumes a free way to where the path begins, which may be a ready hole in the layer, so the real chance may be orders of magnitude lower.", "collisions_per_site_and_s_at_10_Pa": [6900.0, 6300.0, 5800.0], "log10_chance_per_collision_if_the_way_in_is_free": {"rev-vdW-DF2": [-3.3, -3.4, -3.4], "r²SCAN+rVV10": [-2.0, -2.3, -2.5], "optB88-vdW": [-2.4, -2.7, -2.8], "RPBE": [-15.2, -13.2, -11.8], "range": [13.2, 10.9, 9.3], "range_without_RPBE": [1.3, 1.1, 0.9]}}}, "in_rev-vdW-DF2": {"apart": {"SiHCl3*": "no bond to the slab", "H*": "H to 1 Ir"}, "along_the_path": {"before": {"eV_against_the_top_on_the_structures_mesh": -0.35, "parting_Si2–H3_Å": 1.54, "bonded": "no bond to the slab"}, "top": {"eV_against_the_top_on_the_structures_mesh": 0.0, "parting_Si2–H3_Å": 1.68, "bonded": "Si to 1 Ir; H to 1 Ir"}, "after": {"eV_against_the_top_on_the_structures_mesh": -0.37, "parting_Si2–H3_Å": 2.28, "bonded": "Si to 1 Ir; H to 2 Ir"}}, "at_the_top": {"bonds_to_the_slab_Å": {"Si2–Ir(s)": [2.92], "H3–Ir(s)": [1.7]}, "own_bonds_Å": {"Cl1–Si2": 2.04, "Si2–H3": 1.68, "Si2–Cl4": 2.04, "Si2–Cl5": 2.03}, "bader_charge_e": 0.14, "bader_charges_e": {"Cl1": -0.69, "Si2": 2.6, "H3": -0.41, "Cl4": -0.69, "Cl5": -0.67}, "work_function_eV": {"the_layer_alone": 6.68, "with_it": 6.41}, "wavenumbers_cm-1": "117i 35 58 79 90 109 160 193 197 378 418 574 579 870 1762", "to_the_nearest_spectators_Å": ["Cl5–F(l) 2.90", "Cl5–F(l) 2.93", "Cl4–F(l) 3.14"], "structure_Å": "Cl1 0.00 0.00 2.97; Si2 0.64 -1.83 2.32; H3 0.28 -1.39 0.74; Cl4 -0.75 -3.30 2.61; Cl5 2.27 -2.29 3.44; Ir(s) 1.34 -1.85 -0.51; F(l) 2.34 -4.50 1.57; F(l) 3.44 -0.31 1.62; F(l) -2.70 -1.06 1.59"}}, "notes": ["In RPBE the reactant lies above the free molecule at this structure, so barriers and rates from that state mean little there."], "doubts": ["The barrier to getting through the layer from the gas has no estimate here, and may be what limits this step."], "run_times": ["a search for a fragment's layers with the learned potential PET-MAD (120 atoms): 2,787 s on 16 vCPUs (AMD EPYC).", "anneals by molecular dynamics, and relaxations with a learned potential, and not DFT (104 atoms): 129 s on one shared H100.", "relaxations with a learned potential, and not DFT (104 atoms): 2 s on one shared H100.", "rev-vdW-DF2 relaxation of a slab in our DFT code, 2 runs (104 atoms): 118 to 321 s each on 16 vCPUs (AMD EPYC, Intel Xeon).", "rev-vdW-DF2 single point on a slab in our DFT code, with a search for lower electronic states, 4 runs (104 to 109 atoms): 55 to 430 s each on 16 vCPUs (AMD EPYC, Intel Xeon).", "a search for a fragment's poses with the learned potential PET-MAD (101 atoms): 462 s on 16 vCPUs (AMD EPYC).", "a search for a step's saddles with the learned potential PET-MAD, 2 runs (101 to 109 atoms): 835 to 1,550 s each on 16 vCPUs (AMD EPYC, Intel Xeon).", "a search for a fragment's poses among spectators with the learned potential PET-MAD (109 atoms): 329 s on 16 vCPUs (Intel Xeon).", "rev-vdW-DF2 search for a saddle and its ends in our DFT code, with the learned potential PET-MAD choosing the steps (109 atoms): 422 s on 16 vCPUs (AMD EPYC).", "r²SCAN+rVV10 single point on a slab in our DFT code, with a search for lower electronic states, 2 runs (104 to 109 atoms): 221 to 233 s each on 16 vCPUs (Intel Xeon).", "optB88-vdW single point on a slab in our DFT code, with a search for lower electronic states, 2 runs (104 to 109 atoms): 38 to 58 s each on 16 vCPUs (AMD EPYC).", "RPBE single point on a slab in our DFT code, with a search for lower electronic states, 2 runs (104 to 109 atoms): 36 to 82 s each on 16 vCPUs (Intel Xeon).", "rev-vdW-DF2 force constants of an adsorbate by finite differences in our DFT code (109 atoms): 583 s on 16 vCPUs (AMD EPYC)."]}